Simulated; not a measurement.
{"formula": "CoGa3", "space_group": "P4_2/mnm", "property": "relaxed structure and ground state", "method": {"name": "PBEsol", "program": "dft", "in_general": "The crystal is relaxed with density functional theory in a plane-wave PAW code, using PBEsol, a GGA functional, with spin. DFT starts from a learned potential's guess (PET-MAD or PET-OMat) where that lies near the starting structure, and from the starting structure too where the guess goes far. A few collinear magnetic orders are tried wherever a moment survives, and the relaxation keeps the starting symmetry unless such an order lowers it. All this is at 0 K, for perfectly ordered crystals, without zero-point energy, spin–orbit coupling, a Hubbard U or long-range dispersion forces."}, "structure": {"cell": {"a": 6.168, "c": 6.362}, "sites": [["Co", "4f", 0.154, 0.154, 0], ["Ga", "4c", 0, 0.5, 0], ["Ga", "8j", 0.3479, 0.3479, 0.2555]], "relaxed_in": "PBEsol", "starting_structure": "a measured one from the Crystallography Open Database", "before_relaxation": {"space_group": "P4_2/mnm", "cell": {"a": 6.23, "c": 6.431}, "sites": [["Co", "4f", 0.1538, 0.1538, 0], ["Ga", "4c", 0, 0.5, 0], ["Ga", "8j", 0.348, 0.348, 0.2546]]}}, "values": {"volume_Å3_per_atom": 15.13, "density_g_per_cm3": 7.36, "formation_energy_eV_per_atom": -0.301, "band_gap_eV": 0.0, "magnetic_order": "none"}, "measured": ["Measured at an unlisted temperature: a = 6.230 Å and c = 6.431 Å (Journal of Solid State Chemistry 164, 100, 2002; COD 1536084). The relaxed volume is 3.0% smaller. In the measured cell, the relaxed fractional coordinates put every atom within 0.01 Å of its measured place."], "notes_on_the_results": {"notes": ["Relaxed CoGa₃: space group P4_2/mnm, 16 atoms in the primitive cell, 15.13 Å³ per atom, 7.36 g/cm³", "Neighbours: Co has 8 Ga (2 at 2.34, 2 at 2.35 and 4 at 2.45 Å) and 1 Co at 2.69 Å. Ga1 has 2 Co at 2.34 Å (180° apart) and 8 Ga (4 at 2.81 and 4 at 2.85 Å). Ga2 has 3 Co (1 at 2.35 and 2 at 2.45 Å) and 5 Ga (1 at 2.65, 2 at 2.81 and 2 at 2.85 Å).", "Formation energy: −0.301 eV per atom, from ferromagnetic hcp Co (space group P6_3/mmc) and α-Ga (space group Cmce).", "Magnetism: no moments. No lower state came from starting with parallel or opposed spins.", "Band gap (PBEsol): none, as the valence and conduction bands overlap, by at least 0.68 eV. The density of states at the Fermi level, averaged over about 0.1 eV, is 0.21 per eV per atom."]}, "run_times": {"this_calculation": ["PBEsol single point, 9 runs: from 11 s to 31 s (both of those: 16 atoms, 128 k-points, spin-polarised, light settings) on 4 vCPUs (AMD EPYC), summing to 3.4 min.", "PBEsol single point (32 atoms, 64 k-points, spin-polarised, light settings): 11 s on 16 vCPUs (AMD EPYC).", "PBEsol relaxation (16 atoms, 150 k-points, 6 steps): 34 s on 4 vCPUs (AMD EPYC).", "PBEsol single point with band energies, 2 runs (16 atoms, 192 k-points): 9 s (bands at 100 k-points) and 40 s (bands at 295 k-points) on 16 vCPUs.", "PBEsol single point with band energies, 2 runs (16 atoms, 192 k-points): 11 s (bands at 17 k-points) and 15 s (bands at 12 k-points) on 4 vCPUs (AMD EPYC).", "Together these used 33 vCPU-minutes."]}}